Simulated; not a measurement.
{"formula": "Cd3O2Cl2", "space_group": "P2_1/c", "property": "Seebeck coefficient against doping and temperature", "of": {"carriers": "holes"}, "method": {"name": "Boltzmann equation at a constant relaxation time, on HSE06's bands with spin–orbit coupling, as our own script fitted them to its levels and r²SCAN's", "program": "The DFT code and BoltzTraP2 26.3.1", "known_error": "In our only tests with gaps over 1 eV in r²SCAN, on three oxides and TiCoSb, whose gaps reach 2.2 eV, it fell short of all 14 measured coefficients, typically by a third."}, "notes": ["BoltzTraP2 interpolated the bands from 300 k-points that symmetry leaves distinct, and misses further points near the edges by about 3 meV.", "Each mass is that of one parabolic band with as many holes and the same conductivity or Seebeck coefficient.", "The values without an axis are for grains of all orientations side by side. In so low a symmetry the axes are the conductivity's principal ones, which are found anew at each doping and temperature.", "While one sign of carrier conducts, the coefficient depends on how the relaxation time changes with energy, and not on its length. The second set of values has scattering in proportion to the density of states, which in doped crystals missed measurements by more, nearly always falling short, and sometimes had the wrong sign.", "Doping only moves the Fermi level in the static crystal's bands, which is crude at 10²¹ per cm³. Phonon drag and polarons are left out, and whether the crystal can be so doped or so heated isn't calculated.", "The remaining notes are on the crystal's structure and ground state.", "The gap of an oxide of Zn, Cd, In or tetravalent Sn in r²SCAN is often half the real one."], "caution": "Some of these results are doubtful; see the notes after them.", "values": {"net_doping_per_cm3": [1e+18, 1e+19, 1e+20, 1e+21], "seebeck_coefficient_microvolt_per_K": {"300 K": [626, 428, 238, 89], "600 K": [730, 532, 336, 159], "900 K": [788, 589, 392, 203]}, "seebeck_coefficient_with_scattering_by_density_of_states_microvolt_per_K": {"300 K": [559, 362, 173, 29], "600 K": [654, 456, 261, 87], "900 K": [717, 519, 322, 139]}, "seebeck_coefficient_by_axis_microvolt_per_K": {"best conducting": {"300 K": [631, 433, 244, 97], "600 K": [736, 538, 342, 160], "900 K": [785, 587, 389, 198]}, "second": {"300 K": [623, 425, 231, 76], "600 K": [714, 516, 320, 141], "900 K": [769, 571, 373, 184]}, "third": {"300 K": [618, 420, 230, 91], "600 K": [750, 552, 358, 196], "900 K": [831, 632, 436, 252]}}, "conductivity_over_relaxation_time_1e18_per_ohm_m_s": {"300 K": [0.018, 0.18, 1.7, 14], "600 K": [0.014, 0.14, 1.3, 12], "900 K": [0.011, 0.11, 1.1, 9.6]}, "conductivity_over_relaxation_time_by_axis_1e18_per_ohm_m_s": {"best conducting": {"300 K": [0.026, 0.26, 2.6, 23], "600 K": [0.022, 0.22, 2.1, 19], "900 K": [0.017, 0.17, 1.7, 15]}, "second": {"300 K": [0.02, 0.19, 1.9, 14], "600 K": [0.014, 0.14, 1.3, 11], "900 K": [0.01, 0.1, 0.98, 8.5]}, "third": {"300 K": [0.0073, 0.073, 0.7, 5.3], "600 K": [0.0057, 0.057, 0.56, 5.0], "900 K": [0.0052, 0.052, 0.52, 5.0]}}, "fermi_level_below_the_valence_band_top_eV": {"300 K": [-0.12, -0.06, 0.0, 0.11], "600 K": [-0.31, -0.19, -0.07, 0.07], "900 K": [-0.53, -0.35, -0.17, 0.02]}, "conductivity_mass_in_electron_masses": {"300 K": [1.6, 1.6, 1.6, 2.0], "600 K": [2.1, 2.1, 2.1, 2.4], "900 K": [2.6, 2.6, 2.7, 2.9]}, "seebeck_mass_in_electron_masses": {"300 K": [2.8, 2.8, 2.8, 3.1], "600 K": [3.1, 3.1, 3.2, 3.3], "900 K": [3.3, 3.3, 3.3, 3.3]}, "highest_power_factor_over_relaxation_time_1e10_W_per_m_K2_s": {"300 K": 13, "600 K": 29, "900 K": 40}, "doping_at_that_power_factor_per_cm3": {"300 K": 4e+20, "600 K": 1e+21, "900 K": 1e+21}, "seebeck_coefficient_at_that_power_factor_microvolt_per_K": {"300 K": 133, "600 K": 159, "900 K": 203}, "gap_of_these_bands_eV": 2.67}, "structure": {"cell": {"a": 6.403, "b": 6.725, "c": 6.69, "beta": 115.81}, "sites": [["Cd", "2a", 0, 0, 0], ["Cd", "4e", 0.4126, 0.1281, 0.7718], ["O", "4e", 0.3324, 0.1132, 0.0636], ["Cl", "4e", 0.1923, 0.6346, 0.9332]], "relaxed_in": "r²SCAN", "starting_structure": "a calculated one from the Materials Project"}, "ground_state": {"method": "r²SCAN", "program": "dft", "energy_above_hull_meV_per_atom": 0, "magnetic_order": "none"}, "notes_on_the_results": {"notes": ["The bands are r²SCAN's, corrected by a fit to HSE06's own levels at 39 k-points. Near the edges the fit misses a point that is left out of it by about 3 meV, on average.", "The bands have a gap of 2.67 eV, against a gap of 1.78 eV in r²SCAN with spin–orbit coupling.", "Within 0.3 eV of their top, the valence bands have maxima at a point near k = (0.5, 0.35, 0) (2 valleys), at Γ (one valley, 0.18 eV lower) and at Γ (one valley, 0.22 eV lower). Here k is in the reciprocal axes of the conventional cell. Valleys with a barrier of under 15 meV between them count as one.", "The highest power factor is sought among the dopings of 10¹⁷ to 10²¹ per cm³ that give the coefficient the carriers' own sign, and leave the Fermi level within 0.5 eV of the gap. At 600 and 900 K it is still rising at one of those limits."]}, "run_times": {"this_property": ["r²SCAN+SOC single point with band energies, 7 runs (14 atoms, 36 k-points): from 16 s (bands at 9 k-points) to 44 s (bands at 67 k-points) on 16 vCPUs (Intel Xeon), summing to 3.5 min.", "Gaussian-process model of a hybrid's correction to the bands, 3 runs: 2 to 3 s each on 4 vCPUs (Intel Xeon), summing to 8 s.", "HSE06+SOC single point with band energies, 3 runs (14 atoms, 20 k-points, light settings): from 52 s to 2.5 min (both of those: bands at 9 k-points) on 32 vCPUs, summing to 4.9 min.", "BoltzTraP2, band interpolation and Boltzmann transport (14 atoms, 11 bands, 300 irreducible k-points): 5 s on 4 vCPUs (Intel Xeon).", "BoltzTraP2, band interpolation and search for valleys (14 atoms, 11 bands, 300 irreducible k-points): 3 s on 4 vCPUs (Intel Xeon).", "Together these used 3.5 vCPU-hours."]}}